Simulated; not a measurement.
{"formula": "Mg2Pd6Au", "space_group": "P4_2/mnm", "property": "Mössbauer parameters", "of": {"nucleus": "197Au"}, "method": {"name": "r²SCAN", "program": "dft", "known_error": "Those of linear gold(I) were 11 to 38% too small, and those of square-planar gold(III) up to 1.9 mm/s off, most of all where the measured one is near zero."}, "notes": ["Spin–orbit coupling is left out, which can move the gradients at and beside Au. In our tests it moved some heavy elements' by next to nothing, and Bi's in Bi₂Se₃ by over half."], "values": {"sites": {"Au": {"isomer_shift_mm_per_s": null, "quadrupole_splitting_mm_per_s": -1.28, "Vzz_1e21_V_per_m2": -12.0, "asymmetry": 0.12, "Vzz_axis": "at right angles to c"}}}, "structure": {"cell": {"a": 8.31, "c": 4.029}, "sites": [["Mg", "4f", 0.3281, 0.3281, 0], ["Pd", "4g", 0.3363, 0.6637, 0], ["Pd", "8i", 0.0009, 0.6648, 0], ["Au", "2a", 0, 0, 0]], "relaxed_in": "r²SCAN", "starting_structure": "a calculated one from the Alexandria database"}, "ground_state": {"method": "r²SCAN", "program": "dft", "energy_above_hull_meV_per_atom": 0, "magnetic_order": "none"}, "notes_on_the_results": {"notes": ["The parameters are for atoms at rest. Velocities are for the γ ray of 77.3 keV. The splitting has the sign of eQVzz, for the ground level's tabulated quadrupole moment Q of +547 mb (Stone, IAEA, INDC(NDS)-0833, 2021).", "At Au the isomer shift comes out as +2.31 mm/s.", "By Löwdin's projections in the DFT code, Au's d orbitals hold 9.76 electrons, and dxy + dx²−y² − (dxz + dyz)/2 − dz² is +0.02, with z along the axis of Vzz. These counts move charge from anions to cations, so they compare only between sites with like neighbours, and to about 0.03 electron. A positive imbalance makes Vzz more positive, but uneven p orbitals, which aren't counted, often outweigh it.", "The isomer shift is against a source in Pt, from the density at the nucleus by a straight line that is fitted to the measured shifts of 12 sites. It misses those by nearly a fifth of their range, so the shift isn't given as a value."]}, "run_times": {"this_property": ["r²SCAN single point with electric field gradients (18 atoms, 704 k-points): 3.0 min on 4 vCPUs (Intel Xeon).", "r²SCAN single point with electric field gradients on a coarser k-mesh as a check (18 atoms, 300 k-points): 40 s on 4 vCPUs (Intel Xeon).", "r²SCAN single point (18 atoms, 300 k-points): 77 s on 4 vCPUs (Intel Xeon).", "Together these used 20 vCPU-minutes."]}}